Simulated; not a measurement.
{"formula": "LiAu2F8", "space_group": "C2/m", "property": "one free layer's structure and bands, and the energy to peel it off the crystal", "method": {"name": "r²SCAN+rVV10, with HSE06 for the gap that is marked so", "program": "dft", "known_error": "Layers with moments or a Hubbard U are all but untested against measurement, and in our tests of r²SCAN+rVV10 on others its exfoliation energies lay within the wide scatter of measurements for three crystals and 35% under the one measurement for a fourth, the gaps of 11 monolayers were on average a fifth narrower than tunnelling spectra give on a substrate (which itself narrows them), and the ionisation energies of three dichalcogenides were within 0.15 eV of the usual values on a substrate, so that with the narrow gaps their affinities came out 0.4 to 0.6 eV too large, while wide-gap BN's ionisation energy was 1.5 eV too small. Those tests were all without HSE06."}, "notes": ["The gap is called direct or indirect in the zone of the layer's magnetic cell.", "Here k is in the reciprocal vectors of the layer's cell.", "The layer's other figures leave out spin–orbit coupling.", "The free layer keeps the order of spins that it has within the crystal, and no other was tried.", "The shortest contact between the crystal's layers is F–F.", "The layer was relaxed with about 14 Å of vacuum between its images, keeping its symmetry, and wasn't tested for distortions or unstable vibrations. Its cell is converged to about 0.3% by its stress, with any steps made between relaxations in fixed cells.", "The space group and the ground state are the bulk crystal's, as are the sizes of the errors in the later notes, though their warnings about the method hold for the layer too.", "The remaining notes are on the crystal's structure and ground state.", "r²SCAN+rVV10 can choose the wrong magnetic order, or give one to a crystal that really has none."], "caution": "Some of these results are doubtful; see the notes after them.", "values": {"exfoliation_energy_meV_per_Å2": 30.8, "exfoliation_energy_meV_per_atom": 80, "layer_band_gap_eV": 0.22, "layer_gap_is_direct": true, "layer_valence_top_at": "k = (0.5, −0.5)", "layer_conduction_bottom_at": "k = (0.5, −0.5)", "layer_band_gap_hse06_eV": 1.3, "layer_band_gap_with_spin_orbit_eV": 0.25, "layer_ionisation_energy_eV": 8.55, "layer_electron_affinity_eV": 8.33, "layer_magnetic_order": "antiferromagnetic", "layer_thickness_between_outermost_nuclei_Å": 2.82, "layer_strain_when_freed_percent": {"least": 0.1, "greatest": 0.9}, "layer_spacing_in_the_crystal_Å": 4.82, "shortest_contact_between_layers_Å": 2.57}, "structure": {"free_layer": {"layer_group_in_its_standard_setting": "c2/m11", "cell": {"a": 5.558, "b": 10.59, "gamma": 99.32}, "columns": ["element", "x", "y", "height_Å", "moment_within_its_sphere_μB"], "atoms": [["Li", 0.0, 0.0, 0.0, 0.0], ["Li", 0.5, 0.5, 0.0, 0.0], ["Au", 0.0274, 0.6759, -1.137, -0.19], ["Au", 0.5274, 0.1759, -1.137, 0.19], ["Au", 0.4726, 0.8241, 1.137, -0.19], ["Au", 0.9726, 0.3241, 1.137, 0.19], ["F", 0.2177, 0.0729, -1.411, 0.07], ["F", 0.7177, 0.5729, -1.411, -0.07], ["F", 0.3424, 0.7806, -1.131, -0.15], ["F", 0.8424, 0.2806, -1.131, 0.15], ["F", 0.383, 0.3288, -1.106, 0.01], ["F", 0.883, 0.8288, -1.106, -0.01], ["F", 0.1846, 0.5272, -1.104, 0.0], ["F", 0.6846, 0.0272, -1.104, 0.0], ["F", 0.3154, 0.9728, 1.104, 0.0], ["F", 0.8154, 0.4728, 1.104, 0.0], ["F", 0.117, 0.1712, 1.106, 0.01], ["F", 0.617, 0.6712, 1.106, -0.01], ["F", 0.1576, 0.7194, 1.131, -0.15], ["F", 0.6576, 0.2194, 1.131, 0.15], ["F", 0.2823, 0.4271, 1.411, 0.07], ["F", 0.7823, 0.9271, 1.411, -0.07]], "relaxed_in": "r²SCAN+rVV10"}, "bulk_crystal": {"cell": {"a": 9.044, "b": 6.358, "c": 4.967, "beta": 103.93}, "sites": [["Li", "2a", 0, 0, 0], ["Au", "4i", 0.3246, 0, 0.7458], ["F", "4i", 0.1112, 0, 0.7217], ["F", "4i", 0.46, 0, 0.2336], ["F", "8j", 0.1708, 0.1972, 0.239]], "relaxed_in": "r²SCAN+rVV10", "starting_structure": "a calculated one from the Alexandria database"}}, "ground_state": {"method": "r²SCAN+rVV10", "program": "dft", "energy_above_hull_meV_per_atom": 50, "magnetic_order": "antiferromagnetic"}, "notes_on_the_results": {"notes": ["Where the edges lie is less sure than the gap, since other valleys may come close.", "In HSE06, by the DFT code, at the same positions and without spin–orbit coupling, the layer's gap is 1.30 eV. The crystal's gap in HSE06 is 1.01 eV.", "In the DFT code's r²SCAN+rVV10, the layer's gap is 0.25 eV with spin–orbit coupling and 0.22 eV without. The gaps alone don't show whether it has inverted the bands. The run with the coupling was started with the spins along the layer's normal.", "The cell given is the layer's magnetic one, with 2 times the area of its chemical cell.", "The remaining notes are on the crystal's structure and ground state.", "In r²SCAN+rVV10, a gap as narrow as this crystal's is often half the real one, or less."]}, "run_times": {"this_property": ["r²SCAN+rVV10 single point, 10 runs (22 atoms, spin-polarised): from 12 s to 74 s (both of those: 144 k-points) on 16 vCPUs, summing to 4.0 min.", "r²SCAN+rVV10 relaxation in a fixed cell, 5 runs (22 atoms, 18 k-points, spin-polarised, cell with vacuum): from 13 s to 35 s (both of those: 6 steps) on 16 vCPUs, summing to 1.8 min.", "r²SCAN+rVV10 single point with band energies, 5 runs (22 atoms, 18 k-points, spin-polarised): from 10 s (bands at 11 k-points) to 68 s (bands at 69 k-points, cell with vacuum) on 16 vCPUs, summing to 2.4 min.", "HSE06 single point with band energies (22 atoms, 6 k-points, bands at 1 k-point, spin-polarised, cell with vacuum): 31 s on 32 vCPUs (Intel Xeon).", "HSE06 single point with band energies (22 atoms, 32 k-points, bands at 7 k-points, spin-polarised): 77 s on 16 vCPUs (Intel Xeon).", "r²SCAN+rVV10+SOC single point with band energies, 2 runs (22 atoms, 18 k-points): 79 s (bands at 11 k-points) and 1.8 min (with a search for the band edges over many further k-points) on 16 vCPUs (Intel Xeon).", "Together these used 3.6 vCPU-hours."]}}